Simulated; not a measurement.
{"formula": "Y8Ru3Pt2", "space_group": "Cmmm", "property": "Mössbauer parameters", "of": {"nucleus": "99Ru"}, "method": {"name": "r²SCAN", "program": "dft", "known_error": "In our tests its isomer shifts missed 11 measured ones by 0.06 mm/s on average, of a range of 1.9."}, "notes": ["The parameters are for atoms at rest. Velocities are for the γ ray of 89.4 keV. The coupling is eQVzz, for the excited level's tabulated quadrupole moment Q of +231 mb (Stone, IAEA, INDC(NDS)-0833, 2021). A site's number counts its element's sites in the structure's order.", "The isomer shift is against Ru metal, from the density at the nucleus by a straight line that is fitted to the measured shifts of 11 sites. Four of those are complex ions, which we calculated in salts of our own choice. We haven't compared this nucleus's calculated couplings with measured ones.", "Spin–orbit coupling is left out, which can move the gradients at and beside Pt. In our tests it moved some heavy elements' by next to nothing, and Bi's in Bi₂Se₃ by over half."], "structure": {"cell": {"a": 9.641, "b": 13.674, "c": 4.823}, "sites": [["Y", "4i", 0, 0.1193, 0], ["Y", "4i", 0, 0.3785, 0], ["Y", "8q", 0.2499, 0.1197, 0.5], ["Ru", "2c", 0.5, 0, 0.5], ["Ru", "4g", 0.2512, 0, 0], ["Pt", "4j", 0, 0.2504, 0.5]], "relaxed_in": "r²SCAN", "starting_structure": "a calculated one from the Alexandria database"}, "values": {"sites": {"Ru1": {"isomer_shift_mm_per_s": -0.2, "quadrupole_coupling_mm_per_s": 0.22, "Vzz_1e21_V_per_m2": 2.82, "asymmetry": 0.29, "Vzz_axis": "along b"}, "Ru2": {"isomer_shift_mm_per_s": 0.21, "quadrupole_coupling_mm_per_s": 0.47, "Vzz_1e21_V_per_m2": 6.09, "asymmetry": 0.03, "Vzz_axis": "along b"}}, "mean_isomer_shift_mm_per_s": 0.08}, "ground_state": {"method": "r²SCAN", "program": "dft", "energy_above_hull_meV_per_atom": 23, "magnetic_order": "none"}, "notes_on_the_results": {"notes": ["By Löwdin's projections, Ru1's d orbitals hold 7.57 electrons, and dxy + dx²−y² − (dxz + dyz)/2 − dz² is −0.01, with z along the axis of Vzz; Ru2's d orbitals hold 7.61 electrons, and dxy + dx²−y² − (dxz + dyz)/2 − dz² is −0.08, with z along the axis of Vzz. These counts move charge from anions to cations, so they compare only between sites with like neighbours, and to about 0.03 electron. A positive imbalance makes Vzz more positive, but uneven p orbitals, which aren't counted, often outweigh it."]}, "run_times": {"this_property": ["r²SCAN single point with electric field gradients, 2 runs (13 atoms): 20 s (250 k-points) and 26 s (600 k-points) on 16 vCPUs (AMD EPYC).", "r²SCAN single point (13 atoms, 250 k-points): 15 s on 16 vCPUs (AMD EPYC).", "Together these used 16 vCPU-minutes."]}}